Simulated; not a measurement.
{"material": "amorphous In₆₀Ge₂₆Sn₁₄ oxide", "family": "amorphous oxide semiconductors", "design": {"base": "In", "second": "Ge", "second_percent": 26, "third": "Sn", "third_percent": 14, "fourth": null, "fourth_percent": 0}, "nominal_atomic_percent": {"Ge": 9.63, "In": 22.22, "O": 62.96, "Sn": 5.19}, "method": "One cell of this glass, which learned potentials quenched from the melt and DFT then relaxed. One cell's values scatter about the glass's. Springs kept the hot anions from pairing. So fast a quench leaves more disorder than a real glass has, and the composition may really crystallise or unmix. VASP then calculated the cells in r²SCAN+rVV10 at one k-point, without spin. A cell counts as relaxed if no force is over 0.15 eV/Å. A learned potential proposes how the ions follow a strain or a field, and directions in which it slides are pinned. That can leave one cell's modulus a fifth too high. The moduli are Voigt's averages, an upper bound. Neighbours are counted within 1.32 times the cation's usual distance to its three nearest anions, and their means are over the cations. The mean bond length averages each kind of bond's median. The formation energy is from the elements' crystals and molecules, whose runs had their own cutoff and k-meshes, with no correction. The electrons' responses are plain r²SCAN's. ε∞ is from our DFT code, by perturbation theory on a 3×3×3 mesh, with the cells as VASP had relaxed them. The ions' part of κ is VASP's, with Born charges from a finite field at one k-point. The spectrum is VASP's, of independent electrons on a 3×3×3 mesh, with the empty bands raised by HSE06's shift. Tauc's line is fitted where α is 30,000 to 200,000 per cm, and no gap is given where it ends well below the cells' lowest transitions. The index is at 633 nm, from our DFT code's ε∞, with that spectrum's dispersion.", "check_against_measurements": {"summary": "Against measurements on dense films and bulk glasses of oxides and oxynitrides, this method's mean error, and its root-mean-square error in a change, were: density 1% low and 5% (45 cases); Young's modulus 18% low and 21% (29 cases); index 1% high and 3% (34 cases); dielectric constant κ 3% low and 37% (76 cases); Tauc gap 13% low and 23% (31 cases, and 1 with no value). Over amorphous materials of all sorts, they were 1% high and 2% for 50 bond lengths, and 1% high and 13% for 53 coordination numbers. No formation energy or thermal conductivity was compared. Those cases had ε∞ from VASP's finite field at one k-point, so the index and κ with our DFT code's ε∞ haven't been compared with measurements.", "properties": {"density": {"bar": "met", "least_change_taken_as_resolved": "12%"}, "Young's modulus": {"bar": "missed, with an error in a change of 21% (23% among films), against a bar of 11% and 64% for predicting no change", "least_change_taken_as_resolved": "26%"}, "refractive index": {"bar": "missed, with an error in a change of 4.1% among films, against a bar of 3.5% and 19% for predicting no change", "least_change_taken_as_resolved": "7%"}, "dielectric constant κ": {"bar": "missed, with an error in a change of 37% (45% among films), against a bar of 15% and 90% for predicting no change", "least_change_taken_as_resolved": "57%"}, "mean bond length": {"bar": "missed, with an error in a change of 2.7% among films, against a bar of 2% and 22% for predicting no change", "least_change_taken_as_resolved": "4%"}, "mean coordination number": {"bar": "missed, with an error in a change of 13% (15% among films), against a bar of 10% and 69% for predicting no change", "least_change_taken_as_resolved": "17%"}}}, "atoms_in_the_cell": {"Ge": 10, "In": 22, "O": 63, "Sn": 5}, "density_g_per_cm3": 6.237, "youngs_modulus_gpa": 87.627, "mean_coordination": 5.378, "mean_bond_length_angstrom": 2.06, "formation_energy_ev_per_atom": -1.772, "static_dielectric_constant": 14.723, "refractive_index": 2.08, "bulk_modulus_gpa": 97.611, "shear_modulus_gpa": 32.445, "electronic_dielectric_constant": 4.115, "hse06_gap_between_levels_at_gamma_ev": 2.44, "failures": [], "structure_from_the_learned_potential": {"cubic_cell_side_angstrom": 10.911, "positions_angstrom": {"Ge": [[6.39, 0.431, 6.469], [9.046, 1.664, 4.983], [1.023, 7.676, 7.502], [1.89, 2.662, 10.549], [3.724, 4.807, 9.389], [4.575, 3.594, 6.825], [7.627, 6.065, 3.339], [4.963, 10.167, 0.862], [10.081, 5.732, 1.182], [7.993, 5.677, 9.57]], "In": [[4.543, 7.324, 3.144], [6.094, 3.268, 4.348], [10.075, 0.082, 2.752], [2.657, 5.579, 5.292], [10.438, 4.329, 4.056], [5.787, 4.624, 0.903], [9.645, 8.66, 9.762], [2.269, 1.759, 6.355], [1.491, 7.092, 10.354], [3.946, 0.117, 8.617], [8.816, 9.377, 6.258], [9.242, 2.876, 0.353], [1.668, 2.042, 2.973], [5.207, 7.75, 9.949], [10.579, 0.818, 8.909], [9.343, 6.202, 6.527], [0.559, 8.114, 2.635], [1.822, 10.34, 0.341], [7.519, 0.092, 9.611], [0.61, 4.168, 7.639], [5.822, 7.825, 6.312], [7.633, 8.604, 1.746]], "O": [[8.627, 5.393, 4.575], [1.725, 4.03, 3.674], [1.941, 8.407, 1.074], [4.283, 3.889, 5.105], [9.287, 3.164, 5.851], [7.745, 9.193, 10.643], [4.547, 3.743, 10.438], [8.64, 1.893, 9.226], [7.72, 2.002, 3.8], [2.179, 3.891, 9.296], [0.164, 2.456, 10.309], [0.047, 6.151, 2.76], [6.728, 9.772, 5.85], [4.425, 5.055, 7.8], [5.98, 0.417, 8.18], [9.528, 9.051, 2.494], [5.289, 1.137, 5.333], [5.19, 2.076, 2.783], [7.189, 3.104, 0.835], [4.637, 6.63, 5.159], [0.904, 9.514, 4.106], [2.324, 7.724, 6.31], [9.224, 4.957, 10.629], [10.471, 8.061, 6.614], [0.906, 0.585, 1.81], [9.386, 10.839, 4.841], [10.537, 2.038, 3.892], [0.487, 1.955, 7.416], [10.747, 10.375, 10.431], [6.235, 10.472, 2.51], [8.767, 0.947, 1.282], [3.969, 9.737, 10.278], [2.641, 10.611, 6.942], [2.35, 3.882, 6.534], [8.435, 6.482, 1.827], [5.193, 8.56, 8.1], [1.054, 5.333, 0.522], [0.299, 5.385, 5.75], [6.686, 7.573, 3.402], [3.966, 2.108, 7.587], [10.404, 7.341, 0.307], [5.986, 0.543, 0.139], [5.373, 8.432, 1.125], [2.698, 0.924, 4.434], [8.64, 7.052, 8.71], [3.639, 10.802, 1.83], [1.096, 8.676, 8.935], [7.954, 1.248, 6.574], [6.457, 4.812, 2.979], [3.505, 6.463, 9.957], [2.397, 3.104, 1.263], [4.156, 5.669, 1.792], [1.034, 6.152, 8.362], [9.944, 4.051, 1.966], [7.099, 4.373, 8.839], [6.366, 3.38, 6.498], [2.471, 1.067, 9.98], [9.503, 4.605, 7.926], [6.586, 6.247, 10.589], [9.064, 10.156, 8.247], [2.471, 6.749, 3.469], [7.853, 7.514, 6.069], [4.145, 9.325, 4.301]], "Sn": [[8.105, 3.151, 7.604], [2.419, 9.482, 5.294], [6.914, 1.437, 1.873], [2.234, 5.169, 2.101], [4.559, 0.31, 3.632]]}}, "structure_relaxed_by_dft": {"cubic_cell_side_angstrom": 10.892, "positions_angstrom": {"Ge": [[6.368, 0.436, 6.46], [9.04, 1.657, 4.987], [1.02, 7.672, 7.475], [1.902, 2.655, 10.528], [3.734, 4.805, 9.37], [4.551, 3.591, 6.803], [7.61, 6.067, 3.347], [4.959, 10.146, 0.865], [10.057, 5.711, 1.192], [7.99, 5.67, 9.557]], "In": [[4.529, 7.333, 3.108], [6.098, 3.267, 4.341], [10.078, 0.062, 2.772], [2.658, 5.574, 5.272], [10.421, 4.33, 4.064], [5.805, 4.618, 0.897], [9.63, 8.653, 9.757], [2.264, 1.756, 6.339], [1.488, 7.079, 10.331], [3.93, 0.102, 8.593], [8.787, 9.355, 6.261], [9.243, 2.851, 0.359], [1.658, 2.051, 2.978], [5.207, 7.753, 9.913], [10.57, 0.81, 8.887], [9.321, 6.191, 6.532], [0.562, 8.08, 2.629], [1.819, 10.325, 0.353], [7.506, 0.099, 9.597], [0.616, 4.158, 7.635], [5.779, 7.827, 6.258], [7.62, 8.585, 1.737]], "O": [[8.61, 5.395, 4.584], [1.738, 4.037, 3.678], [1.941, 8.388, 1.07], [4.273, 3.879, 5.072], [9.254, 3.177, 5.84], [7.701, 9.162, 10.612], [4.56, 3.73, 10.416], [8.626, 1.895, 9.216], [7.708, 1.977, 3.801], [2.178, 3.899, 9.282], [0.173, 2.459, 10.272], [0.004, 6.137, 2.785], [6.708, 9.761, 5.825], [4.422, 5.068, 7.774], [5.964, 0.417, 8.175], [9.507, 9.02, 2.499], [5.263, 1.143, 5.325], [5.184, 2.079, 2.771], [7.193, 3.091, 0.839], [4.608, 6.611, 5.114], [0.896, 9.52, 4.071], [2.318, 7.712, 6.272], [9.207, 4.934, 10.623], [10.451, 8.054, 6.577], [0.899, 0.606, 1.799], [9.391, 10.809, 4.857], [10.542, 2.036, 3.915], [0.475, 1.946, 7.385], [10.722, 10.365, 10.427], [6.219, 10.447, 2.51], [8.761, 0.919, 1.293], [3.973, 9.711, 10.258], [2.624, 10.588, 6.924], [2.36, 3.873, 6.529], [8.403, 6.459, 1.816], [5.142, 8.548, 8.057], [1.045, 5.327, 0.539], [0.308, 5.382, 5.754], [6.677, 7.58, 3.416], [3.959, 2.097, 7.581], [10.385, 7.325, 0.309], [5.98, 0.548, 0.142], [5.349, 8.398, 1.138], [2.691, 0.911, 4.423], [8.664, 7.039, 8.697], [3.621, 10.776, 1.828], [1.09, 8.678, 8.911], [7.939, 1.246, 6.57], [6.445, 4.808, 2.978], [3.508, 6.461, 9.948], [2.404, 3.097, 1.266], [4.169, 5.649, 1.787], [1.041, 6.148, 8.348], [9.936, 4.018, 1.979], [7.077, 4.377, 8.816], [6.354, 3.381, 6.491], [2.474, 1.056, 9.957], [9.491, 4.588, 7.932], [6.58, 6.254, 10.569], [9.05, 10.137, 8.24], [2.448, 6.758, 3.432], [7.813, 7.491, 6.096], [4.142, 9.309, 4.295]], "Sn": [[8.086, 3.145, 7.597], [2.405, 9.477, 5.268], [6.913, 1.425, 1.875], [2.257, 5.15, 2.089], [4.548, 0.315, 3.621]]}}, "run_times": ["r²SCAN response to a field in our DFT code, 4 runs (97 to 100 atoms): 25 to 31 s each on one H100."]}